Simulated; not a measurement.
{"formula": "NbGa3", "space_group": "I4/mmm", "property": "plasma frequency and Fermi velocity", "method": {"name": "r²SCAN", "program": "The DFT code and BoltzTraP2 26.3.1", "known_error": "In our tests on 28 metals, its plasma frequencies missed the measured ones by 13% in the median and were mostly too high, most of all in the magnets Fe and FeSn, at 1.7 and 2.6 times the measured."}, "notes": ["BoltzTraP2 interpolated the bands from 1881 irreducible k-points. The sums over the Fermi surface are at 300 K, without spin–orbit coupling. The plasma frequency is Drude's, unscreened. All electrons are taken to have one mean free path λ, which isn't calculated. Correlations that make electrons heavier are left out."], "caution": "Some of these results are doubtful; see the notes after them.", "values": {"plasma_frequency_eV": 2.06, "rms_fermi_velocity_1e5_m_per_s": 4.06, "resistivity_times_mean_free_path_1e-16_ohm_m2": 55.2, "lowest_plasma_frequency_eV": 2.04, "highest_plasma_frequency_eV": 2.11, "resistivity_times_mean_free_path_along_best_axis_1e-16_ohm_m2": 48.6, "resistivity_times_mean_free_path_along_worst_axis_1e-16_ohm_m2": 59.3}, "structure": {"cell": {"a": 3.791, "c": 8.721}, "sites": [["Nb", "2a", 0, 0, 0], ["Ga", "2b", 0, 0, 0.5], ["Ga", "4d", 0, 0.5, 0.25]], "relaxed_in": "r²SCAN", "starting_structure": "a measured one from the Crystallography Open Database"}, "ground_state": {"method": "r²SCAN", "program": "dft", "energy_above_hull_meV_per_atom": 0, "magnetic_order": "none"}, "notes_on_the_results": {"notes": ["The plasma frequency is 2.04 eV in the ab plane and 2.11 along c, with a root mean square of 2.06.", "The resistivity times λ is 59.3 × 10⁻¹⁶ Ω m² in the ab plane and 48.6 along c, with a harmonic mean of 55.2.", "A check of the slopes at some points suggests that the interpolation makes the plasma frequency about 4% too low."]}, "run_times": {"this_property": ["r²SCAN single point with band energies, 6 runs (4 atoms, 864 k-points): from 8 s (bands at 320 k-points) to 16 s (bands at 725 k-points) on 4 vCPUs, summing to 65 s.", "r²SCAN single point with band energies (4 atoms, 864 k-points, bands at 1,881 k-points): 7 s on 16 vCPUs (AMD EPYC).", "BoltzTraP2, band interpolation and Boltzmann transport, 4 runs (4 atoms, 4 bands): from 3 s (114 irreducible k-points) to 30 s (1,881 irreducible k-points) on 4 vCPUs (Intel Xeon), summing to 46 s.", "Together these used 9.3 vCPU-minutes."]}}